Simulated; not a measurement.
{"formula": "MgMo3S4", "space_group": "P-1", "property": "spin–orbit splittings at the band edges", "method": {"name": "r²SCAN with spin–orbit coupling", "program": "dft", "known_error": "In our tests on 11 semiconductors with no atom heavier than tellurium, r²SCAN's split-off energies were typically 5% under the measured ones (in Carrier and Wei, arXiv:cond-mat/0403409), while its gaps are usually too narrow, and its spin splittings have had only one test against measurement (Sakano et al., arXiv:1205.3005)."}, "notes": ["The bands, and so the gap, were made self-consistent with spin–orbit coupling, with no atom moved.", "The crystal has an inversion, which with time reversal keeps every level twofold, so no band's spins are split.", "Coordinates of k are in the reciprocal axes of the conventional cell.", "The remaining notes are on the crystal's structure and ground state.", "The gap in r²SCAN is typically 20 to 30% too narrow, by our tests."], "caution": "The crystal's structure or ground state is in some doubt; see the notes after the results.", "structure": {"cell": {"a": 6.691, "b": 6.627, "c": 6.571, "alpha": 98.09, "beta": 90.94, "gamma": 100.07}, "sites": [["Mg", "2i", 0.1026, 0.291, -0.0169], ["Mo", "2i", 0.2359, 0.0313, 0.4164], ["Mo", "2i", 0.3962, 0.7282, 0.5411], ["Mo", "2i", 0.4562, 0.0957, 0.7694], ["S", "2i", 0.1128, 0.8767, 0.7312], ["S", "2i", 0.2101, 0.673, 0.2027], ["S", "2i", 0.2894, 0.3616, 0.636], ["S", "2i", 0.402, 0.2061, 0.1441]], "relaxed_in": "r²SCAN", "starting_structure": "a calculated one from the Materials Project"}, "values": {"r²SCAN_gap_without_the_coupling_eV": 1.34, "r²SCAN_gap_with_the_coupling_eV": 1.34, "valence_top_at": "near k = (0.17, 0.08, 0.29)", "conduction_bottom_at": "near k = (0.53, −0.22, 0.16)", "valence_spin_splitting_meV": 0, "valence_spin_splitting_coefficient_α_eV_Å": 0, "conduction_spin_splitting_meV": 0, "conduction_spin_splitting_coefficient_α_eV_Å": 0}, "ground_state": {"method": "r²SCAN", "program": "dft", "energy_above_hull_meV_per_atom": 0, "magnetic_order": "none"}, "notes_on_the_results": {"notes": ["Without the coupling, neither edge is a threefold level that lies clear of the other bands, so no split-off energy is given.", "The remaining notes are on the crystal's structure and ground state.", "The crystal's relaxation moved far from the starting structure."]}, "run_times": {"this_property": ["r²SCAN+SOC single point with band energies (16 atoms, 36 k-points, with a search for the band edges over many further k-points): 19 s on 16 vCPUs (AMD EPYC)."]}}